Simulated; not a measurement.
{"formula": "Sc2IrAu", "space_group": "P4/mmm", "property": "orbital make-up of the electronic states", "method": {"name": "r²SCAN, with Löwdin's projections of the states", "program": "our DFT code", "known_error": "In our tests on 61 crystals, our DFT code and VASP agreed within 0.05 eV on a centre and 1 point on a share nine times in ten, but another choice of orbitals often changes a share by 10 to 60% of itself, and typically moves a centre by 0.1 eV, or by 0.3 for an early metal's d and 0.7 for a metal's p."}, "notes": ["Our DFT code projects the states on free atoms' orbitals, made orthogonal by Löwdin's method, and our own script averages over energy, so counts and shares are approximate.", "A shell's centre is the mean energy of the middle 80% of its filled states, over all its element's atoms, and its marks are the means around their 10% and 90% points. Its count includes its share of the bonds, so a formally empty shell has one too.", "Energies are from the Fermi level, and states are counted down to −12 eV, or −17 for Sc 3d. A shell may have gaps between its marks, so its centre is a mean and needn't be a level. Weight in a distant band can pull a mark far out, and the centre too.", "Densities of states are of both spins, and are converged to about 5%, except beside narrow peaks and in dips. Those at the Fermi level are averaged over about 0.1 eV, so beside a steep edge they take in its tail.", "The rest of the states lies in shells that aren't named, such as most elements' outer s, or in no orbital, as between the atoms. Most metals' empty p shells aren't projected on, so their neighbours' counts and shares take in part of that weight.", "The d shell of Sc is wide enough to take in part of the neighbours' states, so its weight in the filled states and at the Fermi level can be too high.", "These states are calculated without spin–orbit coupling, which would split Au 5d and Ir 5d."], "structure": {"cell": {"a": 3.205, "c": 6.991}, "sites": [["Sc", "2g", 0, 0, 0.2353], ["Ir", "1c", 0.5, 0.5, 0], ["Au", "1d", 0.5, 0.5, 0.5]], "relaxed_in": "r²SCAN", "starting_structure": "a calculated one from the Alexandria database"}, "values": {"filled_shells": {"Sc 3d": {"electrons_per_atom": 1.9, "centre_eV": -2.87, "lower_mark_eV": -5.6, "upper_mark_eV": -0.4}, "Ir 5d": {"electrons_per_atom": 8.1, "centre_eV": -3.2, "lower_mark_eV": -4.5, "upper_mark_eV": -2.0}, "Au 5d": {"electrons_per_atom": 9.6, "centre_eV": -5.3, "lower_mark_eV": -6.1, "upper_mark_eV": -3.9}}, "states_at_the_fermi_level_per_eV_per_atom": 0.47, "mean_states_per_eV_per_atom_in_ranges_from_the_fermi_level": {"−1.5 to 0 eV": 0.38, "−0.3 to 0 eV": 0.46, "0 to 0.3 eV": 0.63, "0 to 1.5 eV": 0.96}, "shares_at_the_fermi_level_percent": {"Sc 3d": 52, "Ir 5d": 13, "Au 5d": 5, "the rest": 29}, "states_at_the_fermi_level_per_eV_per_atom_of_its_element": {"Sc 3d": 0.49, "Ir 5d": 0.25, "Au 5d": 0.1}}, "ground_state": {"method": "r²SCAN", "program": "our DFT code", "energy_above_hull_meV_per_atom": 15, "magnetic_order": "none"}, "notes_on_the_results": {"notes": ["Within 1.5 eV of the Fermi level the density of states, per eV and atom and averaged over about 0.1 eV, is highest (1.44) at +1.25 eV. Within 1.5 eV of the Fermi level it is lowest (0.26) at −1.40 eV.", "The remaining notes are on the crystal's structure and ground state.", "The crystal's relaxation began in space group Pmmm with 4 atoms in the primitive cell, and ended within 0.03 Å of the higher symmetry of space group P4/mmm."]}, "run_times": {"this_property": ["Our DFT code, r²SCAN single point with density of states (4 atoms, 605 k-points, 4,000-point k-mesh for the density of states): 30 s on 4 vCPUs (AMD EPYC)."]}}